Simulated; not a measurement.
{"film": "TiSi2", "face": "C54-TiSi₂(131)", "precursor": "Ti(CH3)2Cp2", "co_reactants": ["SiCl4", "H2"], "abbreviations": {"CpH": "cyclopentadiene, C5H6", "Cp": "cyclopentadienyl, C5H5"}, "about": "A calculated cycle of thermal atomic layer deposition (ALD), in growth on one face of the film itself, so it says nothing of nucleation on another material. Its values are calculated, and use a measurement only where they say so. The precursor and the process may never have been tried, and volatility wasn't calculated. * marks an adsorbed species, (g) a gas and (s) a solid. Formulas show which atoms are joined, and no multiple bonds.", "caveat": "In rev-vdW-DF2's tests of this slab with Cl, CO and an adatom, a finer k-mesh than the energies' moved an energy of adsorption by up to 0.01 eV (0.8%), a wider cell (where the site was the same) by 0.008 eV (0.5%), and more held layers by 0.01 eV (0.7%), where the percentages are of those energies' mean size. By rev-vdW-DF2's static energies this ending would take up more Si even at the film's Si-poor limit, so a lone fragment here binds to a face that would probably be partly covered. The film is taken to be this form of the crystal, though it may grow in another, or be amorphous.", "series": ["Thermal ALD on C54-TiSi₂(131) with SiCl4 and then H2, in which the metal's precursor changes", "Thermal ALD on C54-TiSi₂(131) from Ti(CH3)2Cp2, in which the co-reactant changes", "Thermal ALD from Ti(CH3)2Cp2 and SiCl4 and then H2, in which the film or its face changes"], "conditions": "Ti(CH3)2Cp2 at 10 Pa for 2 s, then SiCl4 at 100 Pa for 10 s, then H2 at 100 Pa for 10 s, each followed by 5 s in vacuum.", "method": {"slab": "The slab was cut from the crystal at rev-vdW-DF2's lattice (a = 4.805, b = 8.267, c = 8.541 Å), and is 7.5 Å thick, with its lowest 50% of atoms held and Si and Ti outermost. In rev-vdW-DF2 its surface energy is 10% above that of the lowest face that was tried, (111), at chemical potentials midway between those of the film's equilibria with its two neighbouring solids.", "dft": "Plane-wave PAW DFT in our DFT code. Each adsorbed fragment and each step was calculated alone on a slab about 11 to 14 Å wide. Learned potentials proposed poses and paths, and rev-vdW-DF2 gave the structures and the adsorbates' harmonic vibrations. r²SCAN+rVV10, optB88-vdW and RPBE are single points on those. optB88-vdW is close kin to rev-vdW-DF2, so their agreement shows little. RPBE has no dispersion, and can leave a molecule unbound on those structures, which acts as a false barrier to its landing, so its kinetics means little for bulky precursors.", "network": "The steps were listed by rule: the loss of each ligand, the scissions of small fragments, chosen transfers of H and of ligands, and the ways to volatile products. A step outside that list may be faster. A metal complex or silane that any of our cycles doses is taken only in the pose in which it lands, even where a step makes it on the face. Some have a form that is lower by 0.2 to about 2 eV, so such a step can be far too slow. A larger ligand breaks down only by the one or two routes that a rough search with the learned potential PET-MAD found easiest, and takes H in one order. That choice matters: for one Ru precursor, adding other cycles' carbon fragments cut the growth 7 to 600 times, and the precursor's own deposition thousands of times.", "rates": "Harmonic transition-state theory, on the adsorbates' own modes less a saddle's lowest, with those under 50 cm⁻¹ raised to that, and ideal gases with their full entropy. There's no tunnelling, and equivalent paths count once. Diffusion and a molecule's landing in its adsorbed state are assumed to have no barrier. An atom joins or leaves a solid, with no barrier, as a bare adatom. On a flat face a lone one usually lies well above the solid, so the last ligand may leave more easily at a real step or island. A metal atom can also do so with one of the face's O, as at a kink, and in a further run with one halogen. Either can give etching, which may or may not be real. Where DFT's layers of a compound film's own elements, or of Al or Zn, gather into islands, atoms also pass straight between those and the solids, which can speed etching as well as growth, though a step's values are a lone adatom's. Other atoms first have to leave theirs.", "simulation": "Our own mean-field rate equations, with 15 sites a nm² and nothing fitted to measurements, ran from the clean face for up to 100 cycles. Residues can go on building up for thousands, so even a growth that isn't marked as still changing may later fall, or stop. By-products never return, one with a metal, Si or B but no C or H leaves no faster than its vapour pressure in that functional allows (where it isn't also a reactant, and the calculated solids and 100 Pa of O2 can make it up; RPBE's is often many powers of ten above the others', and can give false etching), and the face keeps its structure. In a cycle, residues stay on top and block the face, and a solid that their chemical potentials favour is only noted. The precursor was also run by itself, on the steps that all its cycles on this face share, and once more with its metal's carbides, nitrides, oxides and phosphides free to grow and one atomic layer of the film within reach. Any carbon of its own can also become graphite, with no barrier, in a third such run, and in no other. In those three its own O, and its N except on a nitride, are crowded as its other fragments are. No other solid has a surface of its own, so the model can miss the growth of an oxide that ends a real window. The cycles ended sooner only where they repeated exactly, or were very slow to integrate. Any others are marked as still changing if their deposit varied by over 5% plus 0.005 atoms a nm² in the last 30, unless they swing. A swing's mean can depend on the time steps. The metal and each calculated compound of the film's two elements can grow, with no barrier to nucleation or to mixing, though a bare metal atom reaches a compound only through its pure solid, and one atomic layer of the earlier film can react in each cycle, or in the whole of a reactant's run by itself. Many windows rest on that depth. Si or B that nothing takes up stays adsorbed, so its dose limits itself by assumption. Bare foreign adatoms that are under 1e-20 a site name no solid, unless the face also holds islands of them, or bare carbon chains.", "crowding": "A fragment's binding weakens as in DFT's layers of it, or of one with the same two or more atoms other than H, and steeply beyond the densest, which a small cell can make too sharp for a large ligand. Any other, and NH3, is raised by the layer's spreading pressure times its van der Waals footprint, and if it's volatile by at most its binding. Any attraction in DFT's layers is left out, unless single atoms gather into islands. A gas with a calculated vapour pressure counts as volatile above 1e-4 Pa, a sharp switch that can itself start or stop the growth. Only this cycle's own layers lend their curves, so another cycle on this face may crowd the same fragment differently. A molecule that may lie on top of the layer takes almost no room, so one that evaporates slowly can pile up past a layer. A metal complex's saddle is raised as its reactants are, and any other by the mean of its two sides. There are no hydrogen bonds between unlike species, so NH3 and H2O are hindered too much. In 5678 of our rev-vdW-DF2 calculations of a fragment or a saddle in a layer of another, made after this rule was chosen, the mean rise was 0.52 eV, and 0.80 eV by this rule, whose mean error was 0.50 eV (77% of the rises' mean size). 40% of those layers were of O, CO, Cl or F, and 75% on pure metals. A full layer can jam, since a step's products need their whole size in it, which can give a false lack of growth. Growth can be very sensitive to those sizes: making one residue 7% smaller cut one cycle's a hundredfold, and giving fragments that differ only in H their own sizes, in place of one, moved some onsets by over 200 K, in several functionals alike. The model also assumes that H crowds only H, that bare metal atoms crowd only each other, that a co-reactant's own O, N, halogen, Si, B, Al or Zn species crowd only each other (but for O beside a halide or oxide precursor), and that all the rest crowd each other. In DFT's layers those groups do crowd each other. The assumption stands in for a real layer's defects and for reactions on top of it, so the groups' amounts can add up to more than a real face holds. One further run has a single group. Where a layer was calculated in two cells, and its lone fragment binds more strongly in the wider one than in the narrower, that gain is left out, as is any smaller repulsion."}, "checks_against_measurements": ["This model missed our pass mark against published processes (70% of each outcome right, and temperatures within 50 K, better than guessing their median and 75% in order). So did an earlier version, whose cases guided its changes. It ran at its own doses, on flat faces, and is fitted to no case, but wasn't built blind to any. Growth counted, self-limited or not, at any temperature that the paper tried, unless one foreign solid stayed favoured. The figures are rev-vdW-DF2's. Its new cases are too few for a pass. Of 6 processes that grew the metal, it grew it in 3, but all of those are just old cases with one more dose. In 6 that grew an oxide or a nitride, it grew no metal, but nothing else either. For 7 precursors, its temperatures of decomposition were a mean 219 K from the published ones (42% of the absolute temperature; +162 K with its sign), or 120 K (23%; +40 K) if their carbon can become graphite, against 85 K for guessing their median. Many of the published ones are only upper bounds, and one is disputed. On the old cases, which are no test of the changes, it grew the metal in 19 of the 24 that did (RPBE in 4, and rev-vdW-DF2 in 2 if every adsorbate crowds every other), and wrongly in 3 of the 11 that didn't. It was off by 78 K (16%; +58 K) in 18 lowest reported temperatures of growth, against 47 K for guessing, and by 267 K (50%; +255 K) in 8 of decomposition, or 126 K (24%; +37 K) with graphite, against 86 K. Temperatures outside 50 to 650 °C count as those ends, and without graphite 9 of the 15 precursors didn't decompose below 650 °C. Most of the processes that grew the metal burn the ligands of Ru, Rh or Ir, and none confirms the model's growth from a chloride, or of a silicide or an aluminide.", "The model also missed our pass mark on published processes for Co, Cu, Ni, Pt, W and four nitrides, with no silicide or aluminide among them. They were listed beforehand, but the model was then changed after runs on closely related cycles, and a few weren't calculated. In rev-vdW-DF2 it grew the metal in 13 of 15 that did (7 if every adsorbate crowds every other, and 4 in RPBE), though two of those were only a Cu precursor's own decomposition. The count stayed at 13 until more of nitrogen's steps were added, which made it 14, but that came after these results had been seen, so the gain is no test. It grew the metal in just 2 of 12 more that had been set aside as poorer tests. It grew a conducting nitride in 2 of 10 that did, and only from 450 °C. Of 28 that gave an oxide, another nitride or nothing, it wrongly grew the conductor in 11 (4 with that crowding), and nothing in 14. With O₂ or O₃ as the only co-reactant, all 12 processes of Co, Cu, Ni and W really gave oxides, but it gave the metal in 7. It was off by a mean 122 K (23% of the absolute temperature; +89 K with its sign) in 11 lowest reported temperatures of growth, most of all on the nitrides, against 79 K for guessing their median. In 11 temperatures of decomposition, many only bounds and none on Cu or Ni, it was off by 264 K (51%; +264 K), or 135 K (26%; +84 K) with graphite, against 66 K. Those figures count as 650 °C the 2 that didn't grow below that, and the 7 that didn't decompose (1 with graphite).", "Against the tabulated enthalpies of 26 whole reactions of 12 precursors (halides, carbonyls and RuO₄), for each molecule of precursor, the mean absolute error was 1.57 eV (47% of the mean size) in rev-vdW-DF2, 1.59 (47%) in r²SCAN+rVV10, 1.94 (57%) in optB88-vdW and 1.76 (52%) in RPBE. Every one was too far uphill in every method, so the methods' spread doesn't show this error. VASP repeated three of them in all but RPBE, and was a further 0.05 to 0.36 eV uphill (2% to 13% of the error). In rev-vdW-DF2, 93 differences between them of over 0.3 eV (5.1 on average) were 15% off, and 95% had the right sign. So rev-vdW-DF2 missed our pass mark (0.5 eV and 15%). For 3 that burn two precursors' ligands, the mean absolute error was 5.53 eV (8.9% of the mean size) in rev-vdW-DF2, 4.46 (7.1%) in r²SCAN+rVV10, 5.67 (9.1%) in optB88-vdW and 4.88 (7.8%) in RPBE. So rev-vdW-DF2 missed our pass mark (the same).", "Against 15 barriers of small molecules on Ru, Rh, Ir and NiAl, derived from measurements (three are those of functionals that match molecular beams, one of them RPBE), the mean absolute error was 0.41 eV (46% of the mean size) in rev-vdW-DF2, 0.50 (55%) in r²SCAN+rVV10, 0.35 (39%) in optB88-vdW and 0.16 (18%) in RPBE. On average rev-vdW-DF2 put the 7 from the gas 0.56 eV (77%) too low, the 5 splittings on the surface 0.29 eV (31%) too low and the 3 recombinations 0.28 eV (22%) too high. In rev-vdW-DF2, 29 differences between them of over 0.2 eV (0.87 on average) were 58% off, and 86% had the right sign. So rev-vdW-DF2 missed our pass mark (0.2 eV and 25%, with differences under 50% off and 85% right in sign). RPBE met it. Trends between faces are barely tested. No measured case had a halogen, a precursor or a large ligand, or was on Mo or a silicide.", "Against 9 binding energies of H, O and small molecules on Ru, Rh and Ir, derived from measurements, the mean absolute error was 0.33 eV (29% of the mean size) in rev-vdW-DF2, 0.49 (43%) in r²SCAN+rVV10, 0.33 (29%) in optB88-vdW and 0.29 (25%) in RPBE. In rev-vdW-DF2, all of them were too strong. RPBE's error is mostly that of NH₃ and two alkanes, which it binds too weakly or not at all. In rev-vdW-DF2, 7 differences between them of over 0.2 eV (0.61 on average) were 25% off, and 100% had the right sign. So rev-vdW-DF2 missed our pass mark (0.2 eV and 25%, with differences under 50% off and 85% right in sign). Trends between faces are barely tested. No measured case had a halogen, a precursor or a large ligand, or was on Mo or a compound."], "this_network": {"fragments": 96, "steps": {"with a saddle": 129, "with no saddle on their lowest proposed path": 3, "with an estimated top": 6, "dropped, since a fragment of theirs falls apart by itself": 2, "left out for want of a value": 1}, "layers": 14, "left_out": ["SiCl* + H* → HCl* + Si*"]}, "how_steps_are_given": "Each functional's list is the reaction energy and the barrier (electronic, in eV), and log10 of the rate constant per second at 200, 300 and 400 °C. All are for the bare face, and count from reactants that lie apart, so crowding changes them. A rate is the constant times each reactant's coverage, and a landing's is for one site at its dose's pressure. The bonds and the prefactor are rev-vdW-DF2's, and the prefactor goes with the electronic barrier at 300 °C. The lists of fastest steps rank only scissions, chosen transfers and desorption, and not additions or most other reverse steps, which may be faster.", "cycle": {"simulation": "rev-vdW-DF2's at 375 °C", "outcome": "self-limited growth, off the film's composition, with solid TiC favoured", "its mean cycle's balance for each Ti atom, to two figures, without traces but with side reactions, which an endless supply of gas can make huge": "Ti(CH3)2Cp2(g) + 15 H2(g) → 0.99 Ti(s) + 0.29 C2H4(g) + 11 CH4(g)", "route": "One closed route along that cycle's net flows, for one unit of Ti. Others run beside it, so its net reaction needn't be the balance. On balance this route takes up no SiCl4.", "net": {"reaction": "Ti(CH3)2Cp2(g) + 16 H2(g) → Ti(s) + 12 CH4(g)", "electronic energy, and free energy at 200, 300 and 400 °C with each gas at 1 bar, in eV": {"rev-vdW-DF2": [-11.45, -6.86, -6.4, -5.89], "r²SCAN+rVV10": [-12.74, -8.15, -7.69, -7.17], "optB88-vdW": [-11.28, -6.69, -6.23, -5.71], "RPBE": [-13.33, -8.73, -8.28, -7.76]}, "agreement": "The functionals agree on the sign at 300 °C, where they differ by up to 2.05 eV, or 29% of its mean size.", "by_other_methods": {"about": "Enthalpy at 298 K, partly from measurement. The gases and the solid's free atoms are in each method, in Gaussians, with rev-vdW-DF2's vibrations. The atoms condense by their elements' measured enthalpies of sublimation (CRC Handbook, 2000), and a compound forms from its elements in rev-vdW-DF2. It has no spin–orbit coupling, whose lowering of a heavy atom would put deposition further downhill. No rate or simulation uses it. Against the tabulated enthalpies of 12 reductions of gaseous halides and oxides by H₂, the mean absolute error was 0.46 eV (20% of the mean size) in ωB97M-V, 0.55 (23%) in ωB97M(2) and 0.35 (15%) in CCSD(T). So ωB97M-V missed our pass mark (0.5 eV and 15%). On the 26 reactions by which the slabs' methods were checked, the mean absolute error was 0.72 eV (21% of the mean size) in ωB97M-V, 0.85 (25%) in ωB97M(2) and 0.32 (9.4%) in CCSD(T). On the 3 that burn ligands, the mean absolute error was 1.68 eV (2.7% of the mean size) in ωB97M-V, 1.68 (2.7%) in ωB97M(2) and 0.32 (2.1%) in CCSD(T) (on the 1 that gave a value). No scored case had Rh or Ir.", "enthalpy_at_25_°C_eV": {"CCSD(T)": -9.85, "ωB97M-V": -10.87, "ωB97M(2)": -10.41}}}, "doses": [{"dose": "Ti(CH3)2Cp2", "sum": "Ti(CH3)2Cp2(g) → Ti(cyclo[CCHCHCHCH])* + cyclo[CCCHCHCH]* + 9/2 H2(g) + C2*", "steps": [{"step": "Ti(CH3)2Cp2(g) → Ti(CH3)2Cp2*", "rev-vdW-DF2": [-1.87, 0.0, 3.7, 3.7, 3.7], "r²SCAN+rVV10": [-1.99, 0.0, 3.7, 3.7, 3.7], "optB88-vdW": [-1.94, 0.0, 3.7, 3.7, 3.7], "RPBE": [-0.45, 0.0, 3.0, 2.3, 1.9]}, {"step": "Ti(CH3)2Cp2* → Ti(CH3)Cp2* + CH3*", "rev-vdW-DF2": [-1.23, 0.45, 9.3, 10.1, 10.6], "r²SCAN+rVV10": [-1.17, 0.33, 10.6, 11.2, 11.6], "optB88-vdW": [-1.11, 0.39, 10.0, 10.7, 11.1], "RPBE": [-0.49, 0.11, 13.0, 13.1, 13.1], "bonds_at_the_saddle": "Ti–C 3.60 Å", "log10_prefactor": 14.1}, {"step": "Ti(CH3)Cp2* → Ti(CH3)(Cp)* + (Cp)*", "rev-vdW-DF2": [-1.5, 0.17, 11.1, 11.5, 11.7], "r²SCAN+rVV10": [-1.54, 0.14, 11.5, 11.7, 11.9], "optB88-vdW": [-1.46, 0.15, 11.3, 11.6, 11.8], "RPBE": [-1.6, 0.08, 12.0, 12.2, 12.3], "bonds_at_the_saddle": "Ti–C 2.86 Å", "log10_prefactor": 12.9}, {"step": "Ti(CH3)(Cp)* → Ti(Cp)* + CH3*", "rev-vdW-DF2": [0.67, 1.04, 2.2, 4.1, 5.5], "r²SCAN+rVV10": [0.58, 1.16, 1.0, 3.1, 4.6], "optB88-vdW": [0.65, 1.04, 2.2, 4.1, 5.4], "RPBE": [0.54, 1.05, 2.1, 4.1, 5.4], "bonds_at_the_saddle": "Ti–C 3.96 Å", "log10_prefactor": 13.3}, {"step": "CH3* → CH2* + H*", "times": "2", "rev-vdW-DF2": [0.02, 0.8, 5.5, 6.7, 7.6], "r²SCAN+rVV10": [0.04, 0.84, 5.0, 6.3, 7.3], "optB88-vdW": [0.06, 0.83, 5.1, 6.4, 7.4], "RPBE": [0.19, 0.89, 4.5, 5.9, 6.9], "bonds_at_the_saddle": "C–H 1.67 Å", "log10_prefactor": 13.7}, {"step": "CH2* → CH* + H*", "times": "2", "rev-vdW-DF2": [0.16, 0.8, 5.6, 7.0, 7.9], "r²SCAN+rVV10": [0.13, 0.88, 4.8, 6.2, 7.3], "optB88-vdW": [0.1, 0.83, 5.3, 6.7, 7.6], "RPBE": [0.25, 0.82, 5.4, 6.7, 7.7], "bonds_at_the_saddle": "C–H 1.66 Å", "log10_prefactor": 13.9}, {"step": "CH* → C* + H*", "times": "2", "rev-vdW-DF2": [0.74, 1.53, -1.9, 0.7, 2.6], "r²SCAN+rVV10": [0.84, 1.72, -4.0, -1.0, 1.1], "optB88-vdW": [0.7, 1.61, -2.8, 0.0, 2.0], "RPBE": [0.85, 1.56, -2.3, 0.4, 2.3], "bonds_at_the_saddle": "C–H 1.71 Å", "log10_prefactor": 14.2}, {"step": "2 C* → C2*", "rev-vdW-DF2": [-0.7, 0.98, 2.5, 4.3, 5.5], "r²SCAN+rVV10": [-0.61, 1.2, 0.1, 2.3, 3.9], "optB88-vdW": [-0.44, 1.04, 1.8, 3.7, 5.0], "RPBE": [-0.84, 0.9, 3.3, 5.0, 6.1], "bonds_at_the_saddle": "C–C 2.20 Å", "log10_prefactor": 12.9}, {"step": "Ti(Cp)* → Ti(cyclo[CCHCHCHCH])* + H*", "rev-vdW-DF2": [0.33, 0.92, 4.3, 5.8, 6.8], "r²SCAN+rVV10": [1.05, 2.9, 4.7, 5.9], "optB88-vdW": [0.41, 0.97, 3.8, 5.4, 6.5], "RPBE": [0.66, 1.04, 3.1, 4.8, 6.0], "bonds_at_the_saddle": "C–H 1.71 Å", "log10_prefactor": 13.9}, {"step": "Ti(Cp)* + (Cp)* → TiCp2*", "rev-vdW-DF2": [0.14, 0.88, 2.7, 4.3, 5.4], "r²SCAN+rVV10": [0.23, 1.07, 0.6, 2.6, 4.0], "optB88-vdW": [0.17, 0.86, 2.8, 4.5, 5.6], "RPBE": [0.41, 1.01, 1.3, 3.2, 4.5], "bonds_at_the_saddle": "Ti–C 3.44 Å", "log10_prefactor": 12.1}, {"step": "TiCp2* → Ti(cyclo[CCHCHCHCH])(Cp)* + H*", "rev-vdW-DF2": [0.03, 0.88, 4.8, 6.2, 7.2], "r²SCAN+rVV10": [0.04, 0.93, 4.3, 5.8, 6.8], "optB88-vdW": [0.02, 0.93, 4.3, 5.8, 6.8], "RPBE": [0.04, 0.94, 4.1, 5.6, 6.7], "bonds_at_the_saddle": "C–H 1.61 Å", "log10_prefactor": 13.9}, {"step": "Ti(cyclo[CCHCHCHCH])(Cp)* → Ti(Cp)* + cyclo[CCHCHCHCH]*", "rev-vdW-DF2": [-0.05, 0.58, 6.6, 7.7, 8.5], "r²SCAN+rVV10": [-0.15, 0.6, 6.4, 7.5, 8.3], "optB88-vdW": [-0.04, 0.63, 6.1, 7.3, 8.1], "RPBE": [-0.14, 0.48, 7.7, 8.6, 9.2], "bonds_at_the_saddle": "Ti–C 3.05 Å", "log10_prefactor": 12.8}, {"step": "cyclo[CCHCHCHCH]* → cyclo[CCCHCHCH]* + H*", "rev-vdW-DF2": [0.05, 0.95, 4.8, 6.3, 7.3], "r²SCAN+rVV10": [0.01, 0.94, 4.9, 6.4, 7.4], "optB88-vdW": [0.09, 1.03, 3.9, 5.5, 6.7], "RPBE": [0.23, 1.13, 2.9, 4.7, 6.0], "bonds_at_the_saddle": "C–H 1.44 Å", "log10_prefactor": 14.6}, {"step": "2 H* → H2*", "times": "9/2", "rev-vdW-DF2": [0.09, 0.53, 7.7, 8.7, 9.4], "r²SCAN+rVV10": [0.08, 8.0, 8.9, 9.5], "optB88-vdW": [0.07, 0.58, 7.2, 8.2, 9.0], "RPBE": [0.02, 0.5, 8.0, 8.9, 9.6], "bonds_at_the_saddle": "H–H 1.12 Å", "log10_prefactor": 13.3}, {"step": "H2* → H2(g)", "times": "9/2", "rev-vdW-DF2": [0.39, 0.39, 10.4, 10.9, 11.3], "r²SCAN+rVV10": [0.43, 0.43, 9.9, 10.5, 11.0], "optB88-vdW": [0.38, 0.38, 10.4, 11.0, 11.3], "RPBE": [0.17, 0.17, 12.7, 12.8, 12.9], "log10_prefactor": 14.3}]}, {"dose": "SiCl4", "sum": "Ti(cyclo[CCHCHCHCH])* + cyclo[CCCHCHCH]* → Ti(s) + 2 CCHCHC* + 3/2 H2(g) + C2*", "steps": [{"step": "Ti(cyclo[CCHCHCHCH])* → Ti* + cyclo[CCHCHCHCH]*", "note": "Its top is the highest of several saddles.", "rev-vdW-DF2": [0.44, 1.86, -6.2, -2.8, -0.4], "r²SCAN+rVV10": [0.49, 1.84, -6.0, -2.6, -0.2], "optB88-vdW": [0.42, 1.77, -5.2, -2.0, 0.3], "RPBE": [0.55, 1.83, -5.9, -2.5, -0.1], "bonds_at_the_saddle": "Ti–C 3.77 Å", "log10_prefactor": 13.6}, {"step": "cyclo[CCHCHCHCH]* → cyclo[CCCHCHCH]* + H*", "values": "as above"}, {"step": "cyclo[CCCHCHCH]* → CCHCHCHC*", "times": "2", "rev-vdW-DF2": [0.48, 1.59, -2.8, 0.1, 2.1], "r²SCAN+rVV10": [0.45, 1.65, -3.4, -0.4, 1.7], "optB88-vdW": [0.42, 1.56, -2.5, 0.3, 2.3], "RPBE": [0.53, 1.6, -2.9, 0.0, 2.0], "bonds_at_the_saddle": "C–C 2.03 Å", "log10_prefactor": 14.1}, {"step": "CCHCHCHC* → CHCHCHC* + C*", "times": "2", "rev-vdW-DF2": [0.32, 1.74, -4.6, -1.5, 0.7], "r²SCAN+rVV10": [0.25, 1.85, -5.8, -2.4, -0.1], "optB88-vdW": [0.25, 1.71, -4.2, -1.2, 1.0], "RPBE": [0.42, 1.89, -6.2, -2.8, -0.4], "bonds_at_the_saddle": "C–C 2.35 Å", "log10_prefactor": 13.8}, {"step": "CHCHCHC* → CCHCHC* + H*", "times": "2", "rev-vdW-DF2": [0.52, 1.0, 3.7, 5.4, 6.6], "r²SCAN+rVV10": [0.62, 1.13, 2.3, 4.2, 5.5], "optB88-vdW": [0.52, 1.06, 3.1, 4.9, 6.1], "RPBE": [0.6, 1.09, 2.7, 4.5, 5.8], "bonds_at_the_saddle": "C–H 1.61 Å", "log10_prefactor": 14.2}, {"step": "2 C* → C2*", "values": "as above"}, {"step": "2 H* → H2*", "times": "3/2", "values": "as above"}, {"step": "H2* → H2(g)", "times": "3/2", "values": "as above"}, {"step": "Ti* → Ti(s)", "reaction_energy_eV": {"rev-vdW-DF2": -0.28, "r²SCAN+rVV10": -0.21, "optB88-vdW": -0.27, "RPBE": -0.27}}]}, {"dose": "H2", "sum": "2 CCHCHC* + 22 H2(g) + 2 C2* → 12 CH4(g)", "steps": [{"step": "CCHCHC* → CHCHC* + C*", "times": "2", "rev-vdW-DF2": [0.52, 1.6, -3.3, -0.4, 1.6], "r²SCAN+rVV10": [0.39, 1.67, -4.0, -1.0, 1.1], "optB88-vdW": [0.39, 1.52, -2.5, 0.2, 2.2], "RPBE": [0.56, 1.71, -4.5, -1.4, 0.8], "bonds_at_the_saddle": "C–C 2.43 Å", "log10_prefactor": 13.6}, {"step": "CHCHC* → CHC* + CH*", "times": "2", "rev-vdW-DF2": [0.2, 1.17, 1.4, 3.5, 4.9], "r²SCAN+rVV10": [0.08, 1.21, 0.9, 3.1, 4.6], "optB88-vdW": [0.17, 1.19, 1.1, 3.2, 4.7], "RPBE": [0.31, 1.18, 1.2, 3.3, 4.8], "bonds_at_the_saddle": "C–C 2.15 Å", "log10_prefactor": 13.7}, {"step": "H2(g) → H2*", "times": "22", "rev-vdW-DF2": [-0.39, 0.0, 5.8, 5.7, 5.7], "r²SCAN+rVV10": [-0.43, 0.0, 5.8, 5.7, 5.7], "optB88-vdW": [-0.38, 0.0, 5.8, 5.7, 5.7], "RPBE": [-0.17, 0.0, 5.8, 5.7, 5.7]}, {"step": "H2* → 2 H*", "times": "22", "rev-vdW-DF2": [-0.09, 0.43, 8.0, 8.7, 9.1], "r²SCAN+rVV10": [-0.08, 0.42, 8.2, 8.8, 9.2], "optB88-vdW": [-0.07, 7.2, 8.0, 8.5], "RPBE": [-0.02, 0.48, 7.6, 8.3, 8.8], "bonds_at_the_saddle": "H–H 1.12 Å", "log10_prefactor": 12.5}, {"step": "C2* + H* → CHC*", "times": "2", "rev-vdW-DF2": [-0.15, 0.78, 5.1, 6.6, 7.6], "r²SCAN+rVV10": [-0.16, 0.83, 4.6, 6.1, 7.2], "optB88-vdW": [-0.17, 0.81, 4.7, 6.2, 7.3], "RPBE": [-0.21, 0.79, 5.0, 6.5, 7.5], "bonds_at_the_saddle": "C–H 1.62 Å", "log10_prefactor": 13.4}, {"step": "CHC* + H* → CH2C*", "times": "4", "rev-vdW-DF2": [-0.49, 0.59, 6.8, 7.9, 8.7], "r²SCAN+rVV10": [-0.53, 0.59, 6.7, 7.9, 8.7], "optB88-vdW": [-0.55, 0.59, 6.8, 7.9, 8.7], "RPBE": [-0.68, 0.53, 7.4, 8.5, 9.2], "bonds_at_the_saddle": "C–H 1.72 Å", "log10_prefactor": 13.1}, {"step": "CH2C* + H* → CH2CH*", "times": "4", "rev-vdW-DF2": [-0.22, 0.53, 8.0, 8.9, 9.6], "r²SCAN+rVV10": [-0.28, 0.55, 7.8, 8.8, 9.5], "optB88-vdW": [-0.22, 0.58, 7.5, 8.5, 9.3], "RPBE": [-0.25, 0.54, 7.9, 8.9, 9.5], "bonds_at_the_saddle": "C–H 1.68 Å", "log10_prefactor": 13.6}, {"step": "CH2CH* → C2H2* + H*", "times": "4", "rev-vdW-DF2": [0.13, 0.69, 6.6, 7.7, 8.5], "r²SCAN+rVV10": [0.15, 0.69, 6.6, 7.7, 8.5], "optB88-vdW": [0.13, 0.73, 6.2, 7.3, 8.2], "RPBE": [0.15, 0.8, 5.4, 6.7, 7.6], "bonds_at_the_saddle": "C–H 1.49 Å", "log10_prefactor": 13.8}, {"step": "C2H2* → 2 CH*", "times": "4", "rev-vdW-DF2": [-0.04, 1.14, 2.0, 4.0, 5.4], "r²SCAN+rVV10": [-0.25, 1.14, 2.0, 4.0, 5.4], "optB88-vdW": [-0.15, 1.13, 2.1, 4.0, 5.4], "RPBE": [0.13, 1.25, 0.9, 3.1, 4.6], "bonds_at_the_saddle": "C–C 2.20 Å", "log10_prefactor": 14.0}, {"step": "C* + H* → CH*", "times": "2", "rev-vdW-DF2": [-0.74, 0.79, 4.6, 6.1, 7.1], "r²SCAN+rVV10": [-0.84, 0.88, 3.7, 5.3, 6.4], "optB88-vdW": [-0.7, 0.91, 3.4, 5.0, 6.2], "RPBE": [-0.85, 0.72, 5.5, 6.8, 7.7], "bonds_at_the_saddle": "C–H 1.71 Å", "log10_prefactor": 13.1}, {"step": "CH* + H* → CH2*", "times": "12", "rev-vdW-DF2": [-0.16, 0.63, 6.7, 7.8, 8.7], "r²SCAN+rVV10": [-0.13, 0.75, 5.5, 6.8, 7.8], "optB88-vdW": [-0.1, 0.73, 5.7, 7.0, 8.0], "RPBE": [-0.25, 0.57, 7.4, 8.4, 9.2], "bonds_at_the_saddle": "C–H 1.66 Å", "log10_prefactor": 13.4}, {"step": "CH2* + H* → CH3*", "times": "12", "rev-vdW-DF2": [-0.02, 0.78, 4.4, 5.9, 6.9], "r²SCAN+rVV10": [-0.04, 0.8, 4.1, 5.7, 6.7], "optB88-vdW": [-0.06, 0.77, 4.5, 5.9, 7.0], "RPBE": [-0.19, 0.7, 5.2, 6.6, 7.5], "bonds_at_the_saddle": "C–H 1.67 Å", "log10_prefactor": 12.7}, {"step": "CH3* + H* → CH4*", "times": "12", "rev-vdW-DF2": [-0.33, 0.63, 7.4, 8.5, 9.3], "r²SCAN+rVV10": [-0.35, 0.66, 7.1, 8.3, 9.1], "optB88-vdW": [-0.35, 0.63, 7.4, 8.5, 9.4], "RPBE": [0.54, 8.4, 9.3, 10.0], "bonds_at_the_saddle": "C–H 1.75 Å", "log10_prefactor": 14.1}, {"step": "CH4* → CH4(g)", "times": "12", "rev-vdW-DF2": [0.44, 0.44, 9.9, 10.6, 11.0], "r²SCAN+rVV10": [9.2, 10.0, 10.5], "optB88-vdW": [0.46, 0.46, 9.8, 10.4, 10.9], "RPBE": [0.04, 0.04, 13.0, 13.1, 13.1], "log10_prefactor": 14.5}]}]}, "competing_reactions": {"fastest_steps_of_each_reactant_and_ligand": {"Ti(CH3)2Cp2*": [{"step": "Ti(CH3)2Cp2* → Ti(CH3)Cp2* + CH3*", "values": "as above"}, {"step": "Ti(CH3)2Cp2* + H* → Ti(CH3)2(Cp)* + CpH*", "note": "Its top isn't a converged saddle, but is held where a learned potential's was.", "rev-vdW-DF2": [-1.42, 6.8, 7.7, 8.3], "r²SCAN+rVV10": [-1.38, 0.47, 7.1, 8.0, 8.6], "optB88-vdW": [-1.24, 6.7, 7.6, 8.3], "RPBE": [-0.69, 6.7, 7.6, 8.3], "log10_prefactor": 12.1}, {"step": "Ti(CH3)2Cp2* → Ti(CH2)(CH3)Cp2* + H*", "rev-vdW-DF2": [-0.13, 0.77, 5.5, 6.7, 7.5], "r²SCAN+rVV10": [0.02, 0.83, 4.9, 6.2, 7.1], "optB88-vdW": [0.08, 0.81, 5.1, 6.4, 7.3], "RPBE": [1.11, 1.11, 1.7, 3.3, 4.5], "bonds_at_the_saddle": "C–H 1.80 Å", "log10_prefactor": 13.5}, {"step": "Ti(CH3)2Cp2* → Ti(CH3)2Cp2(g)", "rev-vdW-DF2": [1.87, 1.87, -1.4, 2.0, 4.3], "r²SCAN+rVV10": [1.99, 1.99, -2.7, 0.9, 3.4], "optB88-vdW": [1.94, 1.94, -2.2, 1.3, 3.7], "RPBE": [0.45, 0.45, 13.0, 13.1, 13.1], "log10_prefactor": 18.4}], "SiCl4*": [{"step": "SiCl4* → SiCl3* + Cl*", "rev-vdW-DF2": [-2.53, 0.11, 12.2, 12.4, 12.5], "r²SCAN+rVV10": [-2.41, 0.28, 10.4, 10.9, 11.2], "optB88-vdW": [-2.5, 0.1, 12.3, 12.5, 12.6], "RPBE": [-2.22, 0.2, 11.2, 11.6, 11.8], "bonds_at_the_saddle": "Si–Cl 2.24 Å", "log10_prefactor": 13.3}, {"step": "SiCl4* → SiCl4(g)", "rev-vdW-DF2": [0.8, 0.8, 7.9, 9.2, 10.1], "r²SCAN+rVV10": [0.83, 0.83, 7.6, 9.0, 9.9], "optB88-vdW": [0.89, 0.89, 6.9, 8.4, 9.4], "RPBE": [-0.18, 0.0, 13.0, 13.1, 13.1], "log10_prefactor": 16.2}], "H2*": [{"step": "H2* → H2(g)", "values": "as above"}, {"step": "H2* → 2 H*", "values": "as above"}], "CH3*": [{"step": "CH3* → CH2* + H*", "values": "as above"}, {"step": "CH3* → CH3(g)", "rev-vdW-DF2": [2.33, 2.33, -7.0, -2.9, -0.1], "r²SCAN+rVV10": [2.25, 2.25, -6.2, -2.2, 0.5], "optB88-vdW": [2.3, 2.3, -6.7, -2.7, 0.2], "RPBE": [1.8, 1.8, -1.4, 1.7, 3.9], "log10_prefactor": 17.5}], "(Cp)*": [{"step": "(Cp)* → cyclo[CCHCHCHCH]* + H*", "rev-vdW-DF2": [0.13, 1.44, -1.1, 1.3, 2.9], "r²SCAN+rVV10": [0.13, 1.53, -2.1, 0.5, 2.3], "optB88-vdW": [0.15, 1.53, -2.1, 0.5, 2.3], "RPBE": [0.32, 1.64, -3.3, -0.5, 1.4], "bonds_at_the_saddle": "C–H 1.67 Å", "log10_prefactor": 13.9}]}, "the_precursor_alone": {"about": "One dose and purge of the precursor on the clean face at 400 °C, in rev-vdW-DF2's simulation.", "gases_given_off_less_taken_up_per_nm2": {"H2(g)": 7.7, "Ti(CH3)2Cp2(g)": -1.3, "CH4(g)": 0.016}, "left_on_each_nm2": {"Si*": 3.4, "C2*": 3.0, "cyclo[CCCHCHCH]*": 1.3, "CCHC*": 0.52, "CCHCHC*": 0.26, "Ti(cyclo[CCHCHCHCH])*": 0.064}, "one_of_its_routes": "TiSi2(s) + Ti(CH3)2Cp2(g) → 2 TiSi(s) + 2 cyclo[CCCHCHCH]* + 5 H2(g) + C2*", "steps": [{"step": "Ti(CH3)2Cp2(g) → Ti(CH3)2Cp2*", "values": "as above"}, {"step": "Ti(CH3)2Cp2* → Ti(CH3)Cp2* + CH3*", "values": "as above"}, {"step": "Ti(CH3)Cp2* → Ti(CH3)(Cp)* + (Cp)*", "values": "as above"}, {"step": "Ti(CH3)(Cp)* → Ti(Cp)* + CH3*", "values": "as above"}, {"step": "CH3* → CH2* + H*", "times": "2", "values": "as above"}, {"step": "CH2* → CH* + H*", "times": "2", "values": "as above"}, {"step": "CH* → C* + H*", "times": "2", "values": "as above"}, {"step": "2 C* → C2*", "values": "as above"}, {"step": "Ti(Cp)* → Ti(cyclo[CCHCHCHCH])* + H*", "values": "as above"}, {"step": "Ti(cyclo[CCHCHCHCH])* → Ti* + cyclo[CCHCHCHCH]*", "values": "as above"}, {"step": "Ti* → Ti(s)", "values": "as above"}, {"step": "Ti(Cp)* + (Cp)* → TiCp2*", "values": "as above"}, {"step": "TiCp2* → Ti(cyclo[CCHCHCHCH])(Cp)* + H*", "values": "as above"}, {"step": "Ti(cyclo[CCHCHCHCH])(Cp)* → Ti(Cp)* + cyclo[CCHCHCHCH]*", "values": "as above"}, {"step": "cyclo[CCHCHCHCH]* → cyclo[CCCHCHCH]* + H*", "times": "2", "values": "as above"}, {"step": "2 H* → H2*", "times": "5", "values": "as above"}, {"step": "H2* → H2(g)", "times": "5", "values": "as above"}, {"step": "TiSi2(s) → TiSi(s) + Si*", "times": "2", "reaction_energy_eV": {"r²SCAN+rVV10": -0.6, "optB88-vdW": -0.61, "RPBE": -0.53}}, {"step": "1/2 Ti(s) + Si* → 1/2 TiSi2(s)", "times": "2", "reaction_energy_eV": {"rev-vdW-DF2": -0.21, "r²SCAN+rVV10": -0.22, "optB88-vdW": -0.13, "RPBE": -0.18}}]}, "by_thermodynamics": {"about": "Each reactant's most favourable overall reaction by itself or with the film, whatever its rate, among the calculated solids and this network's gases, by rev-vdW-DF2's free energy at 300 °C.", "Ti(CH3)2Cp2": {"reaction": "11/3 TiSi2(s) + Ti(CH3)2Cp2(g) → 22/3 SiC(s) + 14/3 TiC(s) + 8 H2(g)", "electronic energy, and free energy at 200, 300 and 400 °C with each gas at 1 bar, in eV": {"rev-vdW-DF2": [-6.19, -11.1, -11.76, -12.43], "r²SCAN+rVV10": [-6.89, -11.8, -12.46, -13.13], "optB88-vdW": [-7.34, -12.25, -12.91, -13.58], "RPBE": [-2.27, -7.18, -7.84, -8.51]}, "agreement": "The functionals agree on the sign at 300 °C, where they differ by up to 5.07 eV, or 45% of its mean size."}, "SiCl4": {"reaction": "TiSi2(s) + SiCl4(g) → 3 Si(s) + TiCl4(g)", "electronic energy, and free energy at 200, 300 and 400 °C with each gas at 1 bar, in eV": {"rev-vdW-DF2": [-0.27, -0.35, -0.36, -0.38], "r²SCAN+rVV10": [-0.23, -0.3, -0.32, -0.34], "optB88-vdW": [-0.7, -0.78, -0.79, -0.81], "RPBE": [-0.36, -0.43, -0.45, -0.47]}, "agreement": "The functionals agree on the sign at 300 °C, where they differ by up to 0.47 eV, or 98% of its mean size."}, "H2": "none"}, "decomposition_in_the_gas": {"method": "Single points in Gaussian bases in our DFT code, on PBE0-D3(BJ) structures, for the single steps that a search with the learned potential OrbMol-v2 found likeliest. Saddles have transition-state theory's rates, and bonds that break without one a ceiling, from rejoining at every collision. The rates are for 10 Pa of the vapour in 100 Pa of N2, and are forward ones alone, so less is lost where the products rejoin. Surfaces, chains and routes of several steps aren't counted, and can be far faster. Against 5 measured rates of silanes' and aluminium alkyls' eliminations at high pressure, the rates were off by a mean factor of 18.1 in ωB97M-V, 19.8 in PBE0-D3(BJ) and 86.0 in r²SCAN-D4. As free-energy barriers, in ωB97M-V, 8 differences between them of over 0.2 eV (0.68 on average) were 29% off, and 100% had the right sign. So ωB97M-V missed our pass mark (tenfold, with differences under 50% off and 85% right in sign). No transition metal's rate was checked, nor the slowing at low pressure. These rates aren't in the simulation.", "Ti(CH3)2Cp2": {"fastest_at_400_°C": "Ti(CH3)2Cp2 → Ti(CH3)Cp2 + CH3", "log10 of a ceiling on the calculated channels' forward rate per second at 200, 300 and 400 °C": {"ωB97M-V": [1.0, 4.1, 6.0], "PBE0-D3(BJ)": [1.0, 4.1, 6.0], "r²SCAN-D4": [0.5, 3.6, 5.8], "ωB97M(2)": [-0.6, 2.1, 4.5], "CCSD(T)": [-0.4, 2.2, 4.4]}}, "SiCl4": {"fastest_at_400_°C": "SiCl4 → SiCl3 + Cl", "log10 of a ceiling on the calculated channels' forward rate per second at 200, 300 and 400 °C": {"ωB97M-V": [-33.7, -25.2, -19.3], "PBE0-D3(BJ)": [-31.8, -23.6, -18.0], "r²SCAN-D4": [-31.6, -23.5, -17.9], "ωB97M(2)": [-33.3, -24.9, -19.1], "CCSD(T)": [-32.7, -24.4, -18.6]}}, "H2": {"fastest_at_400_°C": "H2 → 2 H", "log10 of a ceiling on the calculated channels' forward rate per second at 200, 300 and 400 °C": {"ωB97M-V": [-39.8, -31.6, -25.8], "PBE0-D3(BJ)": [-38.0, -30.1, -24.5], "r²SCAN-D4": [-39.4, -31.3, -25.6], "ωB97M(2)": [-39.8, -31.6, -25.8], "CCSD(T)": [-40.2, -31.9, -26.1]}}}}, "simulated_growth": {"about": "Simulated every 25 °C. Growth is the metal's atoms a nm² in the last cycle, and counts from 0.15. It's unlimited, as in chemical vapour deposition, if it's over 30 or if a dose of the precursor by itself still deposits over a quarter as much after 200 to 1,900 s of it, on the shared steps, which lack any traps or routes that this cycle's add. That deposit may then still be changing, by tenfold or more. What one reactant deposits otherwise is named at about that share, and etching is a net loss of the metal. Such rates assume an endless supply of gas. Self-limited growth needn't be saturated, since the cycle may clear the residues that stop a reactant by itself. A window is where growth is self-limited, the metal's share of the deposit is within 9 at.% of the film's, the precursor doesn't go on depositing with its residues, and no foreign solid is named. One is named only if it's favoured at the end of every dose (in unlimited growth, of the precursor's), among the elements and the incomplete set of compounds, nearly all binary, that were calculated. The face also has to hold over one atom a nm² of each of its foreign elements, even if only in whole ligands, so a solid may be favoured within a window too. Of several, the one that gains most for each of its atoms is named, though another may be more stable. Where the cycles swing, and no solid passes that test in all of them, one that passes it in over half of them is named. All four functionals put every checked deposition from a halide, a carbonyl or RuO4 too far uphill, by about half of its enthalpy's mean size, so a lack of growth, or etching, may be false even where they agree.", "doubt": "The precursor's carbon has no sink in the model's main runs, so any that stays shuts the face, and limits the growth by assumption. A lack of deposition by the precursor alone, or a window's upper end, is therefore no sign that it's stable. In the other limit, if its carbon can also become graphite with no barrier, which may be too easy, the precursor alone first goes on depositing at 375 °C in rev-vdW-DF2. Only bare C atoms and chains become graphite, so any other fragments can jam the face, and delay that by over 100 K. At 375 °C in rev-vdW-DF2; 375 °C in optB88-vdW the cycles don't settle, but swing, and their mean is given. Such swings need the model's uniform layer, and may not be real.", "rev-vdW-DF2": {"outcomes": {"50 to 125 °C": "no growth of TiSi2, with solid C favoured", "150 to 200 °C": "no growth of TiSi2, with solid TiC favoured", "225 to 325 °C": "no growth of TiSi2, with solid SiC favoured", "350 °C": "self-limited growth, with solid C favoured", "375 to 400 °C": "self-limited growth, off the film's composition, with solid TiC favoured", "425 to 450 °C": "self-limited growth, with solid TiC favoured", "475 °C": "no growth of TiSi2, with solid TiC favoured", "500 °C": "etching, with solid TiC favoured", "525 to 550 °C": "etching, with solid SiC favoured", "575 to 650 °C": "etching, with solid C favoured; a dose converts or removes nearly all of the main solid within reach, so the amounts may depend on that assumed depth"}, "°C": [100, 150, 200, 250, 300, 350, 400], "Ti in a cycle": [0, 0, 0, 0, 0.02, 0.17, 0.96], "Si in a cycle": [0, 0, 0.011, 0, 0.04, 0.34, 0], "Ti from the precursor alone, with no sink for its carbon": [0, 0, 0, 0, 0.013, 0, 0], "Ti from the precursor alone, if its residues can form solids, and its carbon graphite, with no barrier": [0, 0, 0, 0, 0.013, 0.057, 0.48], "still_changing_in_the_last_cycle": "225 °C", "where_the_layer_swings_from_cycle_to_cycle_so_that_the_last_ones'_mean_is_given": "375 °C", "C left in broken ligands by its first dose": [12, 19, 20, 18, 18, 17, 16], "at_325_°C_where_the_cycles_give_no_growth": {"left_on_each_nm2": {"Si*": 8.8, "cyclo[CCCHCHCH]*": 1.7, "TiCl3*": 0.72, "CCHCHC*": 0.65}, "most_limiting_step": "None was confirmed. Making CCHCHCHC* → CHCHCHC* + C* ten times faster both ways raises the growth a few cycles later from 0.063 to 0.24, the most of 35 tried that pile up no residue, but that gain fades. Over the last 20 of 200 more cycles the mean growth is 0.066 with that haste, and 0.063 without. No other step was followed so long."}}, "r²SCAN+rVV10": {"outcomes": {"50 to 350 °C": "no growth of TiSi2, with solid SiC favoured", "375 °C": "self-limited growth, with solid SiC favoured", "400 to 425 °C": "self-limited growth, off the film's composition, with solid TiC favoured", "450 to 475 °C": "self-limited growth, off the film's composition", "500 to 525 °C": "self-limited growth, off the film's composition; a dose converts or removes nearly all of the main solid within reach, so the amounts may depend on that assumed depth", "550 to 650 °C": "self-limited growth"}, "°C": [100, 150, 200, 250, 300, 350, 400], "Ti in a cycle": [0, 0, 0, 0, 0.0089, 0.068, 0.39], "Si in a cycle": [0, 0, 0, 0, 0.017, 0.13, 0], "Ti from the precursor alone, with no sink for its carbon": [0, 0, 0, 0, 0.022, 0, 0], "Ti from the precursor alone, if its residues can form solids, and its carbon graphite, with no barrier": [0, 0, 0, 0, 0.021, 0, 0.16], "still_changing_in_the_last_cycle": "275 to 300 °C", "C left in broken ligands by its first dose": [14, 16, 20, 22, 25, 20, 18], "at_350_°C_where_the_cycles_give_no_growth": {"left_on_each_nm2": {"Si*": 6.9, "cyclo[CCCHCHCH]*": 2.4, "SiCH3*": 1.4, "TiCl3*": 0.75}, "most_limiting_step": "None was confirmed. Making CCHCHCHC* → CHCHCHC* + C* ten times faster both ways raises the growth a few cycles later from 0.068 to 0.27, the most of 34 tried that pile up no residue, but that gain fades. Over the last 20 of 200 more cycles the mean growth is 0.04 with that haste, and 0.068 without. No other step was followed so long."}}, "optB88-vdW": {"outcomes": {"50 °C": "no growth of TiSi2, with solid SiC favoured", "75 to 100 °C": "no growth of TiSi2, with solid C favoured", "125 °C": "no growth of TiSi2, with solid SiC favoured", "150 to 200 °C": "no growth of TiSi2, with solid C favoured", "225 to 325 °C": "no growth of TiSi2, with solid SiC favoured", "350 °C": "no growth of TiSi2, with solid TiC favoured", "375 to 425 °C": "self-limited growth, off the film's composition, with solid TiC favoured", "450 °C": "self-limited growth, off the film's composition, with solid SiC favoured; a dose converts or removes nearly all of the main solid within reach, so the amounts may depend on that assumed depth", "475 °C": "no growth of TiSi2, with solid SiC favoured; a dose converts or removes nearly all of the main solid within reach, so the amounts may depend on that assumed depth", "500 to 550 °C": "etching, with solid SiC favoured", "575 to 650 °C": "etching, with solid C favoured; a dose converts or removes nearly all of the main solid within reach, so the amounts may depend on that assumed depth"}, "°C": [100, 150, 200, 250, 300, 350, 400], "Ti in a cycle": [0, 0, 0, 0, 0.046, 0.15, 1.0], "Si in a cycle": [0, 0, 0, 0.042, 0.09, 0, 0], "Ti from the precursor alone, with no sink for its carbon": [0, 0, 0, 0, 0.017, 0, 0], "Ti from the precursor alone, if its residues can form solids, and its carbon graphite, with no barrier": [0, 0, 0, 0, 0.018, 0.19, 0.94], "still_changing_in_the_last_cycle": "250 °C", "earlier_cycles_that_did_grow_where_the_last_doesn't,_if_ten_or_more": {"350 °C": 24}, "where_the_layer_swings_from_cycle_to_cycle_so_that_the_last_ones'_mean_is_given": "375 °C", "C left in broken ligands by its first dose": [14, 19, 20, 21, 20, 19, 18], "at_350_°C_where_the_cycles_give_no_growth": {"left_on_each_nm2": {"TiCl2*": 3.4, "Ti*": 1.4, "C2*": 1.1, "Ti(cyclo[CCHCHCHCH])*": 1.1}}}, "RPBE": {"outcomes": {"50 to 450 °C": "no growth of TiSi2, with solid TiC favoured", "475 to 500 °C": "self-limited growth, off the film's composition, with solid TiC favoured", "525 to 650 °C": "self-limited growth, off the film's composition"}, "°C": [100, 150, 200, 250, 300, 350, 400], "Ti in a cycle": [0, 0, 0, 0, 0, 0, 0.014], "Si in a cycle": [0, 0, 0, 0, 0, 0, 0], "Ti from the precursor alone, with no sink for its carbon": [0, 0, 0, 0, 0.01, 0, 0], "Ti from the precursor alone, if its residues can form solids, and its carbon graphite, with no barrier": [0, 0, 0, 0, 0.012, 0, 0], "still_changing_in_the_last_cycle": "425 °C", "C left in broken ligands by its first dose": [4.7, 9.8, 8.1, 9.2, 9.8, 9.8, 9.1], "at_400_°C_where_the_cycles_give_no_growth": {"left_on_each_nm2": {"Si*": 2.8, "cyclo[CCCHCHCH]*": 1.7}, "most_limiting_step": "CCHCHCHC* → CHCHCHC* + C*, in the dose and purge of SiCl4. Its barrier on the bare face is 1.89 eV. Made ten times faster both ways, it raises the growth a few cycles later from 0.014 to 0.072, the most of 26 tried that pile up no residue. Over the last 20 of 200 more cycles the mean growth is 0.072 with that haste, and 0.014 without."}}, "rev-vdW-DF2, if every adsorbate crowds every other": {"50 to 75 °C": "no growth of TiSi2, with solid TiC favoured", "100 to 125 °C": "no growth of TiSi2, with solid C favoured", "150 to 175 °C": "no growth of TiSi2, with solid TiC favoured", "200 °C": "no growth of TiSi2, with solid SiC favoured", "225 to 250 °C": "no growth of TiSi2, with solid TiC favoured", "275 to 325 °C": "no growth of TiSi2, with solid C favoured", "350 to 475 °C": "no growth of TiSi2, with solid TiC favoured", "500 to 650 °C": "self-limited growth, off the film's composition, with solid TiC favoured"}, "rev-vdW-DF2, if a metal atom can join or leave the film with one halogen, as at a kink": {"50 to 125 °C": "no growth of TiSi2, with solid C favoured", "150 to 200 °C": "no growth of TiSi2, with solid TiC favoured", "225 °C": "no growth of TiSi2, with solid C favoured", "250 to 300 °C": "no growth of TiSi2, with solid SiC favoured", "325 °C": "no growth of TiSi2, with solid C favoured", "350 to 400 °C": "self-limited growth, off the film's composition, with solid TiC favoured", "425 °C": "self-limited growth, off the film's composition, with solid TiC favoured; a dose converts or removes nearly all of the main solid within reach, so the amounts may depend on that assumed depth", "450 °C": "self-limited growth, with solid TiC favoured", "475 °C": "self-limited growth, with solid SiC favoured", "500 °C": "no growth of TiSi2, with solid SiC favoured", "525 to 575 °C": "etching, with solid SiC favoured", "600 to 650 °C": "etching, with solid C favoured; a dose converts or removes nearly all of the main solid within reach, so the amounts may depend on that assumed depth"}}, "one_simulated_cycle": {"about": "The mean of the last 26 of the 100 cycles, which swing, of rev-vdW-DF2's simulation at 375 °C, on each nm². Only the largest amounts are given.", "doses": [{"dose": "Ti(CH3)2Cp2", "gases_given_off_less_taken_up": {"H2(g)": 2.1, "Ti(CH3)2Cp2(g)": -0.42}, "left_after_its_purge": {"TiCl2*": 3.4, "Ti*": 2.0, "cyclo[CCCHCHCH]*": 1.3, "Ti(cyclo[CCHCHCHCH])*": 1.1, "C2*": 1.1, "CCHC*": 0.16}, "change_in_solids": {"Ti(s)": -0.043}}, {"dose": "SiCl4", "gases_given_off_less_taken_up": {"H2(g)": 0.83}, "left_after_its_purge": {"TiCl2*": 3.4, "C2*": 2.2, "Ti*": 2.0, "cyclo[CCCHCHCH]*": 1.0, "Ti(cyclo[CCHCHCHCH])*": 0.89, "CCHC*": 0.32}, "change_in_solids": {"Ti(s)": 0.24}}, {"dose": "H2", "gases_given_off_less_taken_up": {"H2(g)": -9.3, "CH4(g)": 4.7, "C2H4(g)": 0.12, "C2H2(g)": 0.01}, "left_after_its_purge": {"TiCl2*": 3.4, "Ti*": 2.0, "cyclo[CCCHCHCH]*": 1.2, "Ti(cyclo[CCHCHCHCH])*": 0.67, "C2*": 0.46}, "change_in_solids": {"Ti(s)": 0.21}}]}, "simulated_window_up_to_400_°C": {"rev-vdW-DF2": "none", "r²SCAN+rVV10": "none", "optB88-vdW": "none", "RPBE": "none", "agreement": "No functional has one.", "rev-vdW-DF2, if every adsorbate crowds every other": "none", "rev-vdW-DF2, if the steps whose tops weren't found have no barrier": "none", "rev-vdW-DF2, if a metal atom can join or leave the film with one halogen, as at a kink": "none", "self-limited growth, without the window's other conditions": {"rev-vdW-DF2": "350 to 400 °C", "r²SCAN+rVV10": "375 to 400 °C", "optB88-vdW": "375 to 400 °C", "RPBE": "none"}}}